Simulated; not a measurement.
{"formula": "Cs2Li2GeCl6", "space_group": "C2/m", "property": "orbital make-up of the electronic states", "method": {"name": "r²SCAN+rVV10, with Löwdin's projections of the states", "program": "our DFT code", "known_error": "In our tests on 61 crystals, our DFT code and VASP agreed within 0.05 eV on a centre and 1 point on a share nine times in ten, but another choice of orbitals often changes a share by 10 to 60% of itself, and typically moves a centre by 0.1 eV, or by 0.3 for an early metal's d and 0.7 for a metal's p."}, "notes": ["Our DFT code projects the states on free atoms' orbitals, made orthogonal by Löwdin's method, and our own script averages over energy, so counts and shares are approximate.", "A shell's centre is the mean energy of the middle 80% of its filled states, over all its element's atoms, and its marks are the means around their 10% and 90% points. Its count includes its share of the bonds, so a formally empty shell has one too.", "Energies are from the valence-band top, and states are counted down to −17 eV. A shell may have gaps between its marks, so its centre is a mean and needn't be a level. Weight in a distant band can pull a mark far out, and the centre too.", "The shares of the highest filled and the lowest empty state are means over any states that are degenerate with them. Those within 0.3 eV can differ, since a flatter band nearby can outweigh that state.", "The rest of the states lies in shells that aren't named, such as most elements' outer s, or in no orbital, as between the atoms. Most metals' empty p shells aren't projected on, so their neighbours' counts and shares take in part of that weight.", "The empty d shell of Cs isn't projected on, so the other atoms' shares take in part of that weight.", "These states are calculated without spin–orbit coupling, which would split Cs 5p.", "The remaining notes are on the crystal's structure and ground state.", "The gap of a halide in r²SCAN+rVV10 is typically 25 to 35% too narrow, by our tests."], "structure": {"cell": {"a": 12.87, "b": 7.349, "c": 7.496, "beta": 117.45}, "sites": [["Cs", "4i", 0.2232, 0, 0.6869], ["Li", "4i", 0.4233, 0, 0.2521], ["Ge", "2a", 0, 0, 0], ["Cl", "4i", 0.2339, 0, 0.1754], ["Cl", "8j", 0.0239, 0.2466, 0.2745]], "relaxed_in": "r²SCAN+rVV10", "starting_structure": "a calculated one from the Alexandria database"}, "values": {"filled_shells": {"Cs 5p": {"electrons_per_atom": 6.0, "centre_eV": -7.15, "lower_mark_eV": -7.2, "upper_mark_eV": -7.0}, "Ge 4s": {"electrons_per_atom": 2.0, "centre_eV": -5.5, "lower_mark_eV": -8.8, "upper_mark_eV": -0.2}, "Ge 4p": {"electrons_per_atom": 1.5, "centre_eV": null, "lower_mark_eV": null, "upper_mark_eV": -3.2}, "Cl 3p": {"electrons_per_atom": 5.7, "centre_eV": -2.24, "lower_mark_eV": -3.6, "upper_mark_eV": -1.4}}, "shares_within_0.3_eV_of_the_valence_band_top_percent": {"Cl 3p": 68, "Ge 4s": 28, "the rest": 3}, "shares_within_0.3_eV_of_the_conduction_band_bottom_percent": {"Ge 4p": 58, "Cl 3p": 11, "the rest": 31}, "shares_of_the_highest_filled_state_percent": {"Cl 3p": 69, "Ge 4s": 28, "the rest": 2}, "shares_of_the_lowest_empty_state_percent": {"Ge 4p": 55, "Cl 3p": 7, "the rest": 38}}, "ground_state": {"method": "r²SCAN+rVV10", "program": "our DFT code", "energy_above_hull_meV_per_atom": 84, "magnetic_order": "none"}, "notes_on_the_results": {"notes": ["Part of Ge 4p lies far down, among the s bands, which pull its lower mark down to −14.5 eV, and can pull its centre too, which comes out at −5.11 eV, so neither is given as a value.", "The highest energy at which Cs 5p holds most of the states is −7.00 eV, and the next band begins 2.90 eV above that."]}, "run_times": {"this_property": ["Our DFT code, r²SCAN+rVV10 single point with density of states (11 atoms, 100 k-points, 900-point k-mesh for the density of states): 21 s on 16 vCPUs (AMD EPYC)."]}}